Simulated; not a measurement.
{"formula": "Cu2MgIn2S5", "space_group": "Cm", "property": "band gap under pressure", "method": {"name": "r²SCAN, from cells of slightly less and more volume with the shape and atoms relaxed, at 0 K", "program": "dft", "known_error": "In our tests of r²SCAN on nine mostly stiff crystals without moments, the gap's dE/d ln V was on average 1.0 eV from the measured one and its dE/dP 7 meV per GPa, though a soft crystal's error per GPa can be many times that."}, "notes": ["The remaining notes are on the crystal's structure and ground state.", "r²SCAN puts Cu's and Ag's filled d levels too high, so such a compound's gap is typically 0.6 to 1.1 eV too narrow, and can close."], "values": {"gap_slope_with_pressure_meV_per_GPa": 50.1, "gap_slope_with_log_volume_eV": -3.49, "least_direct_gap_slope_with_log_volume_eV": -3.49, "hydrostatic_bulk_modulus_GPa": 69.7}, "structure": {"cell": {"a": 20.493, "b": 3.955, "c": 5.513, "beta": 105.53}, "sites": [["Cu", "2a", 0, 0, 0], ["Cu", "2a", 0.1956, 0, 0.1993], ["Mg", "2a", 0.4039, 0, 0.4137], ["In", "2a", 0.596, 0, 0.6058], ["In", "2a", 0.7974, 0, 0.8161], ["S", "2a", 0.0983, 0, 0.3319], ["S", "2a", 0.2946, 0, 0.5332], ["S", "2a", 0.4984, 0, 0.7833], ["S", "2a", 0.6975, 0, 0.9841], ["S", "2a", 0.904, 0, 0.1547]], "relaxed_in": "r²SCAN", "starting_structure": "a calculated one, made by putting other elements into a structure from the Materials Project or the Crystallography Open Database and relaxing it with the learned potential PET-OMat"}, "ground_state": {"method": "r²SCAN", "program": "dft", "energy_above_hull_meV_per_atom": 23, "band_gap_eV": 0.42, "magnetic_order": "none"}, "notes_on_the_results": {"notes": ["With 2% less and more volume (steps of 0.02 in ln V), and the shape and atoms relaxed, the pressure changes by +1.46 and −1.33 GPa, which is a bulk modulus of 69.7 GPa. Each 1% of volume changes a by 0.33%, b by 0.31% and c by 0.36%, and the angles too.", "The r²SCAN gap changes by +71 meV when squeezed and by −69 meV when stretched, so dE/d ln V is −3.49 eV and dE/dP is 50.1 meV per GPa.", "The gap stays direct, so the least direct gap has nearly the same slope."]}, "run_times": {"this_property": ["r²SCAN relaxation in a fixed cell, 7 runs (10 atoms, 192 k-points): from 10 s (1 step) to 32 s (5 steps) on 16 vCPUs (AMD EPYC), summing to 2.5 min.", "r²SCAN single point with band energies, 3 runs (10 atoms, 120 k-points): from 28 s to 32 s (both of those: bands at 44 k-points) on 4 vCPUs (AMD EPYC), summing to 91 s.", "Together these used 46 vCPU-minutes."]}}